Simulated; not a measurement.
{"formula": "K4Na2BiSb", "space_group": "P-6m2", "property": "band gap", "method": {"name": "HSE06, without phonons or spin–orbit coupling, but for the values that name the coupling", "program": "dft", "known_error": "In our tests on 56 compounds of Tl, Pb or Bi, HSE06 without spin–orbit coupling missed the measured gap by 0.5 eV on average, and was usually too wide."}, "notes": ["The change that spin–orbit coupling makes to the gap is from HSE06 made self-consistent with it.", "The gap with the coupling is the one to compare with measurement.", "In our tests on 16 gaps under 4 eV, HSE06 with the coupling was 0.2 eV narrower than measured on average, and it can be 1 eV narrower in an ionic crystal.", "The remaining notes are on the crystal's structure and ground state.", "The ground state's two gaps alone don't show whether spin–orbit coupling has inverted the bands."], "caution": "Some of these results are doubtful; see the notes after them.", "values": {"band_gap_eV": 0.65, "gap_type": "direct", "valence_top_at": "Γ", "conduction_bottom_at": "Γ", "least_direct_gap_eV": 0.65, "band_gap_with_spin_orbit_eV": 0.16, "least_direct_gap_with_spin_orbit_eV": 0.16}, "structure": {"cell": {"a": 5.633, "c": 10.993}, "sites": [["K", "2g", 0, 0, 0.3378], ["K", "2h", "1/3", "2/3", 0.1669], ["Na", "1e", "2/3", "1/3", 0], ["Na", "1f", "2/3", "1/3", 0.5], ["Bi", "1a", 0, 0, 0], ["Sb", "1d", "1/3", "2/3", 0.5]], "relaxed_in": "r²SCAN+rVV10", "starting_structure": "a calculated one from the Open Quantum Materials Database"}, "ground_state": {"method": "r²SCAN+rVV10", "program": "dft", "energy_above_hull_meV_per_atom": 1, "band_gap_eV": 0.57, "band_gap_with_spin_orbit_eV": 0.15, "magnetic_order": "none"}, "notes_on_the_results": {"notes": ["In so narrow a gap the coupling may have inverted the bands, which this calculation doesn't check."]}, "run_times": {"this_property": ["HSE06 single point with band energies, 2 runs (8 atoms): 30 s (75 k-points, bands at 6 k-points) and 31 s (48 k-points, bands at 5 k-points) on 16 vCPUs.", "HSE06+SOC single point (8 atoms, 48 k-points): 90 s on 16 vCPUs (Intel Xeon).", "HSE06+SOC single point with band energies, 2 runs (8 atoms, 48 k-points, bands at 3 k-points): 5.2 to 5.9 min each on 16 vCPUs (Intel Xeon).", "Together these used 3.6 vCPU-hours."]}}